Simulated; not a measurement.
{"reaction": "[Ni(OH)₃(H₂O)₃] + e⁻ ⇌ [Ni(OH)₃(H₂O)₃]⁻", "what": "Reduction of Ni(III) with only water's ligands, at a net charge of 0, to Ni(II), with no proton", "about": "An equilibrium in water at 25 °C and infinite dilution, of the sort that decides what wet etches, cleans and polishes dissolve and keep in solution. A complex here has one central atom, and is given in its lowest form found, with whatever number of bound waters that has. Ions and ligands are crossed to fill series, so many of these species would really precipitate, polymerise or react further, or form too slowly to be seen, and none of that is considered.", "series": ["Reduction of M(III) with only water's ligands, at a net charge of 0, to M(II), with no proton", "Reduction of Ni(III) with only water's ligands, at a net charge of q, to Ni(II), with no proton"], "method": {"solvent": "There are two models of the water, both inside a continuum. The fuller one gives each solute 12 explicit outer waters, beyond any that are bound to its centre. The other has no outer waters. The continuum has no hydrogen bonds, and hydrates small or highly charged ions too weakly, so without outer waters a reaction that neutralises charge is often too favourable by many powers of ten.", "structures": "The learned potential OrbMol-v2, with a cheap continuum and corrections from DFT, searched the number of bound waters, the donors, the protons' places, the shape and the conformation. The lowest forms were then relaxed in B3LYP-D4 by PySCF, in C-PCM water with SMD's radii, with def2-SVP on H to F, def2-TZVP on heavier atoms (less the main groups' f functions), and diffuse functions on N, chalcogens and halogens. They were ranked by their free energy in ωB97M-V, the main method, less 8 kJ/mol for each bound water, which is our estimate of its gain from outer waters. The lowest was given outer waters, as were any close second and any likely form with one or two more bound waters, which may last only among outer ones. The lowest of those was then taken, by that method and the potential's vibrations, or by DFT's own where those were in doubt. It's used in every method. The model with no outer waters uses the form from which that cluster was begun, which needn't be its own lowest. Except under its clusters, a species is described below as it is with no outer waters.", "outer_waters": "The learned potential searched about 250 arrangements of the outer waters on that form, and B3LYP-D4 relaxed the whole of the likeliest cluster in which the solute keeps its protons and ligands. Its vibrations are from one-sided differences of DFT's forces, less the potential's estimate of their anharmonic error. A solute X has the chemical potential of X(H₂O)₁₂, less that of (H₂O)₁₂ at a twelfth of the liquid's concentration. One minimum so stands for the liquid's many arrangements. Bound waters may come off as it relaxes, which leaves more than 12 outer ones, and those further ones are subtracted at water's own chemical potential. The solute's conformation isn't searched again among the waters, so it may keep an inner hydrogen bond that they would really open. A free ligand, or an ion with only water's ligands, usually has the mean of two or three independent searches. Any CCSD(T) value with outer waters is ωB97M-V's, plus what CCSD(T) changes in the reaction without them, in which each proton is for this counted as H₃O⁺ less H₂O. There is none if a species has another form among the waters.", "free_energies": "All methods share the terms for nuclear motion: a rigid rotor with B3LYP-D4's unscaled harmonic vibrations, from differences of its forces, with Grimme's free-rotor entropy for modes under about 100 cm⁻¹. Small imaginary wavenumbers, which waters' nearly free turns often give, count as real. The terms include the spin's multiplicity and the symmetry number, which for a complex and its clusters is that of its donors on the nearest ideal polyhedron, halved if it's chiral and its ligand isn't. A linear complex has the whole molecule's, if that is larger. Other forms, conformers and orbital degeneracy aren't counted. Solutes are at 1 mol/L, and water is the pure liquid.", "stand_ins": "So it searched again, with a closed-shell element standing in for the centre, for the forms and outer waters of [Ni(OH)₃(H₂O)₃]⁻. DFT relaxed both results with the real element, and the second was taken if it was clearly lower or a new form.", "energies": "Final energies are single points by PySCF, in the def2-TZVPD basis with density fitting, in SMD's continuum of water at 25 °C, with SMD18's radii for Br and I and at least 2 Å for each metal. Elements past Kr have def2's scalar-relativistic core potentials, and there is no other relativity, no spin–orbit coupling and no counterpoise correction. The second continuum is C-PCM, with 1.2 times the van der Waals radii (1.32 Å for H, and at least 2.4 Å for metals) and no surface tensions. The values in a vacuum are on the same structures. There most ions with two or more negative charges don't bind their last electrons, which only the basis holds in. Open shells are unrestricted. Several fillings of the centre's open shell were tried where its levels lie close. ", "water": "With outer waters, a water molecule's chemical potential is the step from (H₂O)₁₂ to (H₂O)₁₃, by the means of about 16 searches of each. Without them, it's that of one molecule in the continuum, at 55.34 mol/L.", "protons": "With outer waters, the proton's chemical potential is calculated, as the step from (H₂O)₁₂ to H⁺(H₂O)₁₂. Without them it isn't calculated: its hydration free energy is −1112.5 kJ/mol, which Tissandier and colleagues derived from measurements (as given by Kelly, Cramer and Truhlar, J. Phys. Chem. B 111, 408).", "electrons": "The electron is at the standard hydrogen electrode, with H₂ gas at 1 bar calculated in the same method.", "properties": "Charges, spins and Wiberg's bond orders are of ωB97M-V's orbitals in SMD, in intrinsic atomic orbitals that are built on the free atoms' Hartree–Fock orbitals. The frontier levels are that calculation's too, where the lowest empty one is often a diffuse state, and the dipole is about the centre of mass.", "tests": "Of 464 species that were searched again with twice the starts, 13 came out over 14 kJ/mol lower with outer waters, which is 2.5 powers of ten in a constant, and 13 as much higher. The largest fall was 25 kJ/mol. Of 925 searches of outer waters on ions that had several, 1 ended over 25 kJ/mol above their middle one, or the lower of two. Such a stray is left out, but wouldn't be noticed in a complex with a ligand, which nearly always has only one. In 189 reactions with no outer waters, ωB97M-V/def2-QZVPPD was 2.9 kJ/mol from the main method on average (4.2% of their free energies' mean size). In 189 reactions with no outer waters, ωB97M-V by Psi4 was 0.9 kJ/mol from the main method on average (1.3% of their free energies' mean size).", "runs": "The runs below include those on rival forms, whose warnings needn't apply to the forms that are used."}, "results": [{"model": "with 12 outer waters", "equation": "[Ni(OH)₃(H₂O)₃] + e⁻ ⇌ [Ni(OH)₃(H₂O)₃]⁻", "known_error": "Against 76 potentials that were measured, or follow from measured constants, ωB97M-V's values with 12 outer waters were 0.20 V off on average (34% of their mean size), with a mean error of +0.12. The other methods' average misses were: PBE0-D3(BJ) 0.19, r²SCAN-D4 0.31, CCSD(T) 0.08 (on 12). Between like-charged cases that differ only in the ion or the ligand, the 104 changes were off by 35% of their measured mean size, and 96% of the 83 of 0.2 V or more had the right sign. Within one oxidation state, the 46 changes were off by 14% of their measured mean size, and 100% of the 35 of 0.2 V or more had the right sign. The check of ωB97M-V, whose marks were 0.3 V, 50% and 85%, was passed. For the 5 with this case's charges, the mean error was +0.05, with a standard deviation of 0.33. For the 47 with only water's ligands, the mean error was +0.14, with a standard deviation of 0.27. Too few have this ion to give an error for those.", "scatter": "Independent searches of one solute's outer waters scatter by about 6 kJ/mol, which here is a standard deviation of about 0.05 in the value.", "standard potential against the hydrogen electrode, in V": {"ωB97M-V": 1.47, "PBE0-D3(BJ)": 1.47, "r²SCAN-D4": 0.83}, "agreement": "The 3 methods agree in sign, and span 0.64, or 44% of ωB97M-V's value. They share the structures and the model of the water, whose errors aren't in that spread."}, {"model": "with no outer waters", "equation": "[Ni(OH)₃(H₂O)₃] + e⁻ ⇌ [Ni(OH)₃(H₂O)₃]⁻", "known_error": "Against 76 potentials that were measured, or follow from measured constants, ωB97M-V's values with no outer waters were 0.47 V off on average (83% of their mean size), with a mean error of +0.43. The other methods' average misses were: PBE0-D3(BJ) 0.36, r²SCAN-D4 0.27, LC-ωPBE-D3(BJ) 0.44, CCSD(T) 0.29 (on 12). Between like-charged cases that differ only in the ion or the ligand, the 104 changes were off by 29% of their measured mean size, and 99% of the 83 of 0.2 V or more had the right sign. Within one oxidation state, the 46 changes were off by 18% of their measured mean size, and 100% of the 35 of 0.2 V or more had the right sign. The check of ωB97M-V, whose marks were 0.3 V, 50% and 85%, was missed. For the 5 with this case's charges, the mean error was +0.32, with a standard deviation of 0.23. For the 47 with only water's ligands, the mean error was +0.43, with a standard deviation of 0.37. Too few have this ion to give an error for those.", "standard potential against the hydrogen electrode, in V": {"ωB97M-V": 0.93, "PBE0-D3(BJ)": 0.72, "r²SCAN-D4": 0.14, "LC-ωPBE-D3(BJ)": 0.69}, "agreement": "The 4 methods agree in sign, and span 0.79, or 85% of ωB97M-V's value. They share the structures and the model of the water, whose errors aren't in that spread.", "in_another_continuum": {"ωB97M-V in C-PCM": 0.9}}], "free_energy's_parts_kJ_per_mol, with H₂ as the reductant": {"ωB97M-V energy in a vacuum": 1224.8, "ωB97M-V SMD solvation": -177.7, "the protons' cited hydration": -1112.5, "B3LYP-D4 nuclear motion, with spin and symmetry": -24.0, "total with no outer waters": -89.5, "ωB97M-V change to the model with outer waters": -52.1, "total with 12 outer waters": -141.6}, "species": [{"species": "[Ni(OH)₃(H₂O)₃]", "spin": "doublet", "spins_tried": ["doublet", "quartet"], "ωB97M-V_⟨S²⟩": 0.783, "coordination_number": 6, "shape": "octahedral", "opposite_each_other": ["H₂O and H₂O", "H₂O and OH", "OH and OH"], "bonds_to_the_centre": [{"donor": "OH", "B3LYP-D4_lengths_Å": [1.854, 1.862, 1.866], "ωB97M-V_bond_orders": [0.52, 0.43, 0.42]}, {"donor": "H₂O", "B3LYP-D4_lengths_Å": [2.013, 2.191, 2.194], "ωB97M-V_bond_orders": [0.2, 0.15, 0.15]}], "ωB97M-V_charges_e": {"Ni": 1.55, "H₂O, on average": 0.1, "OH, on average": -0.61}, "ωB97M-V_spin_on_the_centre": 1.02, "most_positive_proton": {"on": "O", "ωB97M-V_charge_e": 0.437, "B3LYP-D4_bond_length_Å": 0.973}, "ωB97M-V_levels_eV": {"highest filled": -10.054, "lowest empty": -1.207}, "ωB97M-V_dipole_D": 6.75, "ωB97M-V_SMD_solvation_energy_kJ_per_mol": -157.1, "B3LYP-D4_zero_point_energy_kJ_per_mol": 296.9, "symmetry_number": 2, "searched": {"relaxations by the learned potential": 792, "constitutions ranked by DFT": 40, "forms that DFT began to relax": 24}, "other_forms": [{"form": "[Ni(OH)₃(H₂O)₂]", "spin": "doublet", "shape": "square pyramidal", "donors": {"OH": 3, "H₂O": 2}, "free_energy_above_it_with_no_outer_waters_kJ_per_mol": {"ωB97M-V": 3.4, "PBE0-D3(BJ)": -2.0, "r²SCAN-D4": 5.3, "LC-ωPBE-D3(BJ)": -3.9}}, {"form": "[Ni(OH)₃(H₂O)₂]", "spin": "quartet", "shape": "trigonal bipyramidal", "donors": {"OH": 3, "H₂O": 2}, "free_energy_above_it_with_no_outer_waters_kJ_per_mol": {"ωB97M-V": 6.8, "PBE0-D3(BJ)": -11.4, "r²SCAN-D4": -1.1, "LC-ωPBE-D3(BJ)": 1.0}}], "B3LYP-D4_harmonic_wavenumbers_cm⁻¹": "39i 61 102 125 126 153 159 175 179 203 211 225 239 252 256 263 290 343 459 464 492 516 540 551 564 573 674 873 877 904 1556 1574 1580 3727 3746 3748 3774 3794 3797 3805 3821 3825", "B3LYP-D4_atoms_Å": "Ni 0.000 0.000 0.000; O 0.289 1.773 1.254; O 0.202 0.950 -1.579; O -1.835 0.313 -0.030; O 1.838 -0.283 0.151; O -0.307 -1.100 1.658; O -0.206 -1.891 -1.094; H 0.823 1.572 2.040; H -0.579 2.037 1.601; H 1.165 1.007 -1.689; H -2.008 0.862 -0.810; H 2.052 -1.051 -0.400; H 0.506 -1.130 2.190; H -0.987 -0.706 2.231; H -1.087 -2.261 -0.919; H -0.218 -1.665 -2.038", "its_clusters_with_outer_waters": [{"hydrogen_bonds_given_to_the_outer_waters": 7, "hydrogen_bonds_taken_from_them": 6, "ωB97M-V_charge_on_them_e": -0.07, "B3LYP-D4_bonds_to_the_centre_Å": {"OH": [1.862, 1.877, 1.882], "H₂O": [1.949, 2.183, 2.229]}, "ωB97M-V_chemical_potential_less_that_with_no_outer_waters_kJ_per_mol": -29.0}, {"hydrogen_bonds_given_to_the_outer_waters": 6, "hydrogen_bonds_taken_from_them": 6, "ωB97M-V_charge_on_them_e": -0.11, "B3LYP-D4_bonds_to_the_centre_Å": {"OH": [1.862, 1.878, 1.886], "H₂O": [1.975, 2.151, 2.209]}, "ωB97M-V_chemical_potential_less_that_with_no_outer_waters_kJ_per_mol": -30.7}, {"hydrogen_bonds_given_to_the_outer_waters": 7, "hydrogen_bonds_taken_from_them": 6, "ωB97M-V_charge_on_them_e": -0.06, "B3LYP-D4_bonds_to_the_centre_Å": {"OH": [1.865, 1.881, 1.884], "H₂O": [1.966, 2.163, 2.238]}, "ωB97M-V_chemical_potential_less_that_with_no_outer_waters_kJ_per_mol": -16.7}], "the_first_cluster's_B3LYP-D4_atoms_Å": "Ni 0.000 0.000 0.000; O -0.024 1.937 1.103; O 0.001 0.865 -1.649; O -1.881 0.001 -0.078; O 1.870 0.128 0.106; O -0.050 -0.854 1.752; O 0.146 -1.967 -0.937; H 0.696 1.855 1.765; H -0.861 1.936 1.617; H 0.921 1.130 -1.799; H -2.104 0.452 -0.907; H 2.277 -0.732 -0.094; H 0.611 -1.586 1.902; H -0.930 -1.131 2.128; H -0.432 -2.675 -0.528; H -0.162 -1.850 -1.867; O -0.690 -1.036 -3.373; H -0.042 -1.105 -4.089; H -0.420 -0.232 -2.843; O 2.683 -2.683 -0.342; H 3.155 -3.332 -0.884; H 1.779 -2.590 -0.732; O -0.303 -4.406 2.629; H 0.005 -5.317 2.746; H 0.517 -3.859 2.583; O 2.366 1.188 2.489; H 3.022 1.894 2.290; H 2.257 0.708 1.618; O -2.419 -1.350 2.938; H -2.633 -0.394 2.896; H -2.932 -1.730 2.191; O 1.804 -2.704 2.255; H 2.260 -2.789 1.387; H 2.391 -2.164 2.844; O 4.167 3.104 1.523; H 3.875 2.860 0.608; H 3.878 4.021 1.644; O 3.210 2.211 -0.885; H 2.716 1.401 -0.571; H 3.886 1.877 -1.494; O 3.196 -1.006 3.877; H 4.163 -1.063 3.832; H 2.965 -0.153 3.425; O -1.358 -3.898 0.122; H -2.188 -3.387 0.263; H -1.019 -4.110 1.024; O -3.391 -2.102 0.459; H -4.266 -2.032 0.051; H -2.862 -1.306 0.153; O -2.574 1.343 2.102; H -2.459 0.879 1.222; H -3.342 1.924 2.004"}, {"species": "[Ni(OH)₃(H₂O)₃]⁻", "spin": "triplet", "spins_tried": ["triplet"], "ωB97M-V_⟨S²⟩": 2.003, "coordination_number": 6, "shape": "distorted octahedral", "opposite_each_other": ["H₂O and H₂O", "H₂O and OH", "OH and OH"], "bonds_to_the_centre": [{"donor": "OH", "B3LYP-D4_lengths_Å": [2.024, 2.033, 2.034], "ωB97M-V_bond_orders": [0.24, 0.23, 0.25]}, {"donor": "H₂O", "B3LYP-D4_lengths_Å": [2.214, 2.238, 2.279], "ωB97M-V_bond_orders": [0.12, 0.12, 0.1]}], "ωB97M-V_charges_e": {"Ni": 1.36, "OH, on average": -0.76, "H₂O, on average": -0.03}, "ωB97M-V_spin_on_the_centre": 1.76, "most_positive_proton": {"on": "O", "ωB97M-V_charge_e": 0.416, "B3LYP-D4_bond_length_Å": 0.97}, "ωB97M-V_levels_eV": {"highest filled": -8.818, "lowest empty": 0.741}, "ωB97M-V_dipole_D": 5.0, "ωB97M-V_SMD_solvation_energy_kJ_per_mol": -334.9, "B3LYP-D4_zero_point_energy_kJ_per_mol": 288.6, "symmetry_number": 2, "searched": {"relaxations by the learned potential": 528, "constitutions ranked by DFT": 12, "forms that DFT began to relax": 20}, "other_forms": [{"form": "[Ni(OH)₃(H₂O)₂]⁻", "spin": "triplet", "shape": "square pyramidal", "donors": {"H₂O": 2, "OH": 3}, "free_energy_above_it_with_no_outer_waters_kJ_per_mol": {"ωB97M-V": -4.9, "PBE0-D3(BJ)": -6.5, "r²SCAN-D4": 0.5, "LC-ωPBE-D3(BJ)": -10.1}}, {"form": "[Ni(OH)₃(H₂O)]⁻", "spin": "triplet", "shape": "tetrahedral", "donors": {"OH": 3, "H₂O": 1}, "free_energy_above_it_with_no_outer_waters_kJ_per_mol": {"ωB97M-V": -12.1, "PBE0-D3(BJ)": -13.5, "r²SCAN-D4": 0.9, "LC-ωPBE-D3(BJ)": -22.5}}], "B3LYP-D4_harmonic_wavenumbers_cm⁻¹": "89 104 110 125 138 149 156 160 166 208 218 230 243 303 310 380 411 419 447 449 468 488 511 514 592 623 653 785 836 858 1574 1581 1588 3101 3160 3262 3801 3803 3805 3808 3810 3813", "B3LYP-D4_atoms_Å": "Ni 0.000 0.000 0.000; O -0.067 -1.540 -1.327; O -0.161 1.402 1.789; O -1.864 -0.223 0.781; O 1.785 0.772 -0.561; O -0.519 1.721 -1.292; O 0.800 -1.776 1.103; H -0.858 1.430 -2.153; H -1.009 0.866 1.759; H 2.234 0.161 -1.161; H 0.632 -2.088 0.167; H 0.627 -1.420 -1.991; H -1.965 -1.105 1.167; H 0.473 1.676 -1.365; H 1.765 -1.711 1.183; H 0.339 1.055 2.544", "forms_compared_with_outer_waters": {"about": "Each is from its own search, and as DFT left it. Their free energies are by ωB97M-V and the learned potential's vibrations, and are unsure by about 10 kJ/mol. ", "forms": [{"form": "[Ni(OH)₃(H₂O)₃]⁻", "spin": "triplet", "shape": "octahedral", "donors": {"OH": 3, "H₂O": 3}, "free_energy_kJ_per_mol": 0}, {"form": "[Ni(OH)₃(H₂O)₂]⁻", "spin": "triplet", "shape": "square pyramidal", "donors": {"OH": 3, "H₂O": 2}, "free_energy_kJ_per_mol": 37}]}, "its_clusters_with_outer_waters": [{"hydrogen_bonds_given_to_the_outer_waters": 7, "hydrogen_bonds_taken_from_them": 6, "ωB97M-V_charge_on_them_e": -0.45, "B3LYP-D4_bonds_to_the_centre_Å": {"OH": [2.057, 2.062, 2.08], "H₂O": [2.139, 2.179, 2.18]}, "ωB97M-V_chemical_potential_less_that_with_no_outer_waters_kJ_per_mol": -83.8}, {"hydrogen_bonds_given_to_the_outer_waters": 8, "hydrogen_bonds_taken_from_them": 7, "ωB97M-V_charge_on_them_e": -0.48, "B3LYP-D4_bonds_to_the_centre_Å": {"OH": [2.065, 2.069, 2.072], "H₂O": [2.163, 2.173, 2.177]}, "ωB97M-V_chemical_potential_less_that_with_no_outer_waters_kJ_per_mol": -85.4}], "the_first_cluster's_B3LYP-D4_atoms_Å": "Ni 0.000 0.000 0.000; O -0.002 -1.345 -1.563; O -0.111 1.435 1.637; O -2.022 -0.352 0.336; O 1.966 0.527 -0.302; O -0.452 1.653 -1.346; O 0.572 -1.503 1.410; H -1.352 1.476 -1.710; H -0.825 1.128 2.240; H 2.569 -0.171 -0.012; H -0.048 -2.274 1.409; H -0.276 -0.876 -2.363; H -2.161 -1.302 0.218; H 0.185 1.588 -2.085; H 1.453 -1.865 1.151; H 0.710 1.484 2.177; O 1.041 -5.037 -2.416; H 1.459 -5.657 -1.799; H 1.548 -4.190 -2.310; O 2.326 1.826 2.958; H 2.642 2.239 2.120; H 2.836 1.006 3.036; O 2.187 -2.610 -2.009; H 2.683 -2.100 -2.688; H 1.323 -2.072 -1.856; O 2.734 2.852 0.391; H 2.412 1.905 0.118; H 1.928 3.389 0.432; O -1.206 -3.579 1.327; H -0.863 -4.414 1.680; H -1.231 -3.701 0.336; O -3.001 0.794 -1.768; H -2.710 0.321 -0.911; H -3.689 1.421 -1.501; O 1.997 1.168 -2.803; H 2.516 2.000 -2.782; H 2.037 0.848 -1.835; O 3.049 -2.309 0.517; H 2.821 -2.487 -0.437; H 3.421 -3.135 0.859; O 3.353 -0.910 -3.912; H 4.299 -0.743 -3.786; H 2.899 -0.100 -3.552; O -1.221 -3.640 -1.355; H -0.532 -4.248 -1.698; H -0.796 -2.723 -1.457; O 3.565 3.465 -2.191; H 3.315 3.327 -1.243; H 3.192 4.329 -2.423; O -2.369 0.342 2.788; H -2.305 -0.009 1.828; H -2.165 -0.418 3.353"}], "run_times": ["a search by a learned potential (OrbMol-v2, with a cheap continuum), with single points by B3LYP-D4 in C-PCM water in PySCF, 6 runs (3 to 16 atoms): 18 to 280 s each on 8 vCPUs (AMD EPYC, Intel Xeon).", "relaxation of the likeliest forms by B3LYP-D4 in C-PCM water, in PySCF, 7 runs (13 to 16 atoms): 308 to 617 s each on 8 vCPUs (AMD EPYC, Intel Xeon).", "a search by a learned potential (OrbMol-v2, with a cheap continuum), with single points and forces by B3LYP-D4 in C-PCM water in PySCF, 3 runs (16 atoms): 190 to 273 s each on 8 vCPUs (AMD EPYC, Intel Xeon).", "relaxation of the likeliest forms by B3LYP-D4 in C-PCM water, in PySCF, 2 runs (3 to 7 atoms): 17 to 467 s each on 4 vCPUs (AMD EPYC).", "vibrations by B3LYP-D4 in C-PCM water, in PySCF, 3 runs (2 to 10 atoms): 5 to 207 s each on 4 vCPUs (AMD EPYC).", "def2-TZVPD single points in PySCF, in four functionals in SMD water, and in ωB97M-V also in C-PCM and a vacuum, 18 runs (2 to 16 atoms): 5 to 456 s each on 4 vCPUs (AMD EPYC, Intel Xeon).", "vibrations by B3LYP-D4 in C-PCM water, in PySCF, 5 runs (13 to 16 atoms): 158 to 370 s each on 16 vCPUs (AMD EPYC, Intel Xeon).", "a search of outer waters by a learned potential (OrbMol-v2, with a cheap continuum), 7 runs (46 to 52 atoms): 712 to 1,071 s each on 32 vCPUs (AMD EPYC).", "relaxation with outer waters by B3LYP-D4 in C-PCM water, in PySCF, 11 runs (46 to 52 atoms): 934 to 2,052 s each on 16 vCPUs (AMD EPYC, Intel Xeon).", "vibrations with outer waters by B3LYP-D4 in C-PCM water, in PySCF, 15 runs (52 atoms): 1,369 to 2,162 s each on 32 vCPUs (AMD EPYC, Intel Xeon).", "def2-TZVPD single points in PySCF, in three functionals in SMD water, 7 runs (46 to 52 atoms): 895 to 1,997 s each on 16 vCPUs (AMD EPYC, Intel Xeon).", "a search by a learned potential (OrbMol-v2, with a cheap continuum and a closed-shell stand-in for the centre), with single points and forces by B3LYP-D4 in C-PCM water in PySCF, 2 runs (7 to 16 atoms): 65 to 158 s each on 8 vCPUs (AMD EPYC, Intel Xeon).", "a search of outer waters by a learned potential (OrbMol-v2, with a cheap continuum), with a closed-shell stand-in for the centre, 4 runs (46 to 52 atoms): 674 to 1,304 s each on 32 vCPUs (AMD EPYC, Intel Xeon).", "relaxation by B3LYP-D4 in C-PCM water, in PySCF (2 atoms): 17 s on 4 vCPUs (AMD EPYC)."]}